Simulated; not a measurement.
{"formula": "NbGeSb", "space_group": "P4/nmm", "property": "Mössbauer parameters", "of": {"nucleus": "121Sb"}, "method": {"name": "r²SCAN", "program": "dft", "known_error": "In our tests its isomer shifts missed 16 measured ones by 0.5 mm/s on average, and its quadrupole couplings missed 83 measured ones of various elements, three of them Sb's, by 10% in the median."}, "notes": ["The parameters are for atoms at rest. Velocities are for the γ ray of 37.13 keV. The coupling is eQVzz, for the ground level's tabulated quadrupole moment Q of −543 mb (Stone, IAEA, INDC(NDS)-0833, 2021).", "The isomer shift is against InSb, from the density at the nucleus by a straight line that is fitted to the measured shifts of 16 sites. In our tests that line put InSb itself at +0.47 mm/s, and not at zero. How well it ranks similar crystals hasn't been tested.", "Spin–orbit coupling is left out, which can move the gradients at and beside Sb. In our tests it moved some heavy elements' by next to nothing, and Bi's in Bi₂Se₃ by over half."], "values": {"sites": {"Sb": {"isomer_shift_mm_per_s": 0.76, "quadrupole_coupling_mm_per_s": -1.72, "Vzz_1e21_V_per_m2": 3.93, "asymmetry": 0, "Vzz_axis": "along c (towards a neighbouring Nb)"}}}, "structure": {"origin_choice": 2, "cell": {"a": 3.731, "c": 8.243}, "sites": [["Nb", "2c", 0.25, 0.25, 0.2455], ["Ge", "2a", 0.75, 0.25, 0], ["Sb", "2c", 0.25, 0.25, 0.6133]], "relaxed_in": "r²SCAN", "starting_structure": "a calculated one from the Materials Project"}, "ground_state": {"method": "r²SCAN", "program": "dft", "energy_above_hull_meV_per_atom": 0, "magnetic_order": "none"}, "notes_on_the_results": {"notes": ["By Löwdin's projections, Sb's valence shell holds 1.54 s and 3.33 p electrons, of which the p orbital along the axis of Vzz holds 1.10 electrons, and the two across it 1.11 each on average. These counts move charge from anions to cations, so they compare only between sites with like neighbours, and to about 0.03 electron. In our tests an imbalance of under 0.2 electron followed the gradient poorly. In a few test crystals an s electron was worth about −19 mm/s of shift, and a p electron +1."]}, "run_times": {"this_property": ["r²SCAN single point with electric field gradients (6 atoms, 3,388 k-points): 9 s on 16 vCPUs (AMD EPYC).", "r²SCAN single point with electric field gradients (6 atoms, 1,620 k-points): 20 s on 4 vCPUs (AMD EPYC).", "r²SCAN single point (6 atoms, 768 k-points): 15 s on 4 vCPUs (AMD EPYC).", "Together these used 4.7 vCPU-minutes."]}}